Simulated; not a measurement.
{"formula": "C16H12N2NiO5", "space_group": "P-1", "property": "effective masses", "method": {"name": "r²SCAN+rVV10 without spin–orbit coupling or phonons, as the bare bands' conductivity masses, averaged over each edge's carriers at 300 K", "program": "The DFT code and BoltzTraP2 26.3.1"}, "notes": ["A carrier's mass is the harmonic mean over directions.", "The distance to the next band is the least at one k-point, among the states within 0.1 eV of the edge.", "The moments are held in their order, which a real crystal may have lost at 300 K. Another order, even of nearly the same energy, can halve or double a heavy mass.", "Values are capped at 50 mₑ. A heavier mass is only rough, and the interpolation's noise can make it far too light.", "Coordinates of k are in the reciprocal axes of the conventional cell.", "The remaining notes are on the crystal's structure and ground state.", "Without a U, the gap in r²SCAN+rVV10 of a compound with moments on an open d shell can be several times too narrow.", "r²SCAN+rVV10 can choose the wrong magnetic order, or give one to a crystal that really has none."], "caution": "Some of these results are doubtful; see the notes after them.", "structure": {"cell": {"a": 7.72, "b": 9.632, "c": 11.163, "alpha": 69.11, "beta": 70.83, "gamma": 91.36}, "sites": [["N", "2i", 0.0239, 0.184, 0.0713], ["N", "2i", 0.1465, 0.9531, 0.6577], ["H", "2i", 0.0155, 0.5672, 0.7372], ["H", "2i", 0.0404, 0.3363, 0.449], ["H", "2i", 0.0632, 0.3606, 0.8894], ["H", "2i", 0.1148, 0.4463, 0.1123], ["H", "2i", 0.1961, 0.6665, 0.3321], ["H", "2i", 0.281, 0.208, 0.3345], ["H", "2i", 0.3073, 0.2644, 0.7473], ["H", "2i", 0.3396, 0.9611, 0.4773], ["H", "2i", 0.3602, 0.7975, 0.0807], ["H", "2i", 0.4017, 0.0174, 0.8607], ["H", "2i", 0.3748, 0.3704, 0.5051], ["H", "2i", 0.3796, 0.3512, 0.0349], ["Ni", "2i", 0.1638, 0.7502, 0.7892], ["C", "2i", 0.0268, 0.8389, 0.3505], ["C", "2i", 0.0168, 0.0216, 0.7206], ["C", "2i", 0.0761, 0.0528, 0.1342], ["C", "2i", 0.0707, 0.2291, 0.5069], ["C", "2i", 0.1071, 0.2558, 0.9366], ["C", "2i", 0.1653, 0.7745, 0.2757], ["C", "2i", 0.2131, 0.9875, 0.0626], ["C", "2i", 0.2024, 0.1585, 0.4438], ["C", "2i", 0.2369, 0.0201, 0.5231], ["C", "2i", 0.255, 0.8462, 0.1375], ["C", "2i", 0.2461, 0.2005, 0.857], ["C", "2i", 0.2986, 0.0658, 0.9195], ["C", "2i", 0.3231, 0.5906, 0.6053], ["C", "2i", 0.37, 0.647, 0.9136], ["C", "2i", 0.4977, 0.5572, 0.5206], ["C", "2i", 0.4941, 0.4252, 0.0276], ["O", "2i", 0.0568, 0.3757, 0.2085], ["O", "2i", 0.1709, 0.51, 0.6386], ["O", "2i", 0.2179, 0.5683, 0.9378], ["O", "2i", 0.345, 0.7012, 0.6386], ["O", "2i", 0.4064, 0.7849, 0.8375]], "relaxed_in": "r²SCAN+rVV10", "starting_structure": "a measured one from the Crystallography Open Database"}, "values": {"electron_mass_mₑ": 5.6, "electron_masses_by_direction_mₑ": {"at 20° from b": 2.8, "at 21° from a": 6.1, "at 2° from the normal to the ab plane": "over 50"}, "electron_density_of_states_mass_mₑ": 5.4, "effective_density_of_conduction_states_at_300_K_per_cm3": 3.2e+20, "conduction_bottom_at": "zone-boundary point k = (0.5, −0.5, 0)", "distance_to_the_next_conduction_band_of_its_spin_eV": 0.07, "hole_mass_mₑ": "over 50", "hole_masses_by_direction_mₑ": {"along a": "over 50", "at 5° from b": "over 50", "at 4° from the normal to the ab plane": "over 50"}, "hole_density_of_states_mass_mₑ": 19, "effective_density_of_valence_states_at_300_K_per_cm3": 2.1e+21, "valence_top_at": "zone-boundary point k = (0.5, 0, 0.5)", "distance_to_the_next_valence_band_of_its_spin_eV": 0.43}, "ground_state": {"method": "r²SCAN+rVV10", "program": "dft", "energy_above_hull_meV_per_atom": 184, "magnetic_order": "antiferromagnetic", "kind_of_order_is_decided_in_this_method": false}, "notes_on_the_results": {"notes": ["Electrons, whose edge lies at the zone-boundary point k = (0.5, −0.5, 0): 2.79 mₑ at 20° from b, 6.13 at 21° from a and 72 at 2° from the normal to the ab plane, with a harmonic mean of 5.61. Their density-of-states mass, with all bands and valleys, is 5.43 mₑ. At the edge's own wavevector, the next band of its spin lies 0.26 eV higher. Among the states within 0.1 eV of the edge, that vertical distance falls to about 0.07 eV.", "The valence band comes within 0.02 eV of its top at the zone-boundary point k = (0.5, −0.5, 0) too.", "Holes, whose edge lies at the zone-boundary point k = (0.5, 0, 0.5): 220 mₑ along a, 1500 at 5° from b and 4800 at 4° from the normal to the ab plane, with a harmonic mean of 550. Their band comes within 0.02 eV of that edge at the zone-boundary point k = (0.5, −0.5, 0), where the gap counts as direct. Their density-of-states mass, with all bands and valleys, is 19.1 mₑ. At the edge's own wavevector, the next band of its spin lies 0.44 eV lower. Among the states within 0.1 eV of the edge, that vertical distance falls to about 0.43 eV.", "The gap of these bands, 2.03 eV, is well under HSE06's, 3.56, but HSE06 can overstate the gaps of such compounds, so either may be the nearer.", "The remaining notes are on the crystal's structure and ground state.", "Its volume ends 6% smaller than in the measured structure from which it began. The calculation leaves out thermal and zero-point expansion.", "The magnetic order is undecided, since the lowest states are too close to rank with confidence.", "The gap depends on the order: in r²SCAN+rVV10 and on the same k-points, another state, with a net moment of 2.0 μB per formula unit, has a gap that is 0.08 eV narrower."], "on_the_method": {"known_error": "We have no test on magnets or on bands as narrow as its electrons' and holes', whose masses depend strongly on the functional, and whose real carriers often hop as small polarons."}}, "run_times": {"this_property": ["r²SCAN+rVV10 single point with band energies, 6 runs (72 atoms, 64 k-points, spin-polarised): from 2.0 min (bands at 1 k-point) to 8.6 min (bands at 320 k-points) on 16 vCPUs (AMD EPYC), summing to 29 min.", "BoltzTraP2, band interpolation and Boltzmann transport (72 atoms, 14 bands, 327 irreducible k-points): 6 s on 4 vCPUs (Intel Xeon).", "Together these used 7.6 vCPU-hours."]}}